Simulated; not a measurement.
{"series": "Guests making the same hops into vacancies of amorphous Cu₅₀Zr₅₀, in which only the guest changes", "guest": "B", "host": "amorphous Cu₅₀Zr₅₀", "what": "One B atom on a site of Cu or Zr, hopping into a vacancy of that site's element beside it. A real glass needn't diffuse by vacancies, which can close up, above all when it's warm.", "method": "Plane-wave PAW DFT in our DFT code, in neutral cells at the host's own lattice, with a Gaussian smearing of 0.1 eV and no vibrational terms. r²SCAN relaxed the atoms to about 0.025 eV/Å, and ran climbing-image elastic bands to 0.06, at the one k-point (¼, ¼, ¼) and without the program's default test that a top has only one unstable direction. Its energies are single points with a search for lower electronic states, on a shifted 2×2×2 mesh, with a smooth cutoff centred on 510 eV, and are extrapolated to no smearing. PBEsol and RPBE have the same structures, scaled to the host's volume in that functional, with no relaxation or search of their own, so a very low barrier can come out negative. They start from r²SCAN's state, or for a foreign guest from V to Ni afresh, with a moment on it.", "search": "The learned potential PET-MAD-S 1.6 tried 96 random vacancies, each with up to three of its nearest like atoms. 54 stayed open at both ends of a hop with a barrier, and each took its easiest such hop. r²SCAN ran 12 of them for the host's own atom, and these are among those that it confirmed. So they aren't a fair sample of all its sites, and probably favour that atom over a guest. A guest starts from that atom's band. The potential also relaxed three bowed paths for it, and r²SCAN ran the lowest that went another way, if that was about as low. Other neighbours' hops, and the vacancy's way back round the guest, weren't tried.", "definitions": "The substitution energy is that of exchanging a host atom for the guest, with both elements as reservoirs. It and the binding count from any lower state to which the host relaxed once its atom was put back (host_settled_by_eV). A vacancy's formation energy is against its own element too. The binding is positive where the guest makes the vacancy cheaper to form. The barrier is the path's top over its start. The activation over the host's own atom is the guest's barrier, less that atom's on the same hop and less the binding. An element's reference is its crystal, relaxed in each functional: α-rhombohedral B; face-centred cubic Cu; hexagonal close-packed Zr. A rate is (kT/h) exp(−barrier/kT), with that prefactor assumed, for a guest that is already at the start. It ignores the hop back, and so is no rate of diffusion. Neighbours lie within 0.45 Å of the sum of the two covalent radii. Charges and volumes are Bader's, and are null where the program warned of unstable basins at or beside the guest, and for Be, whose charges proved erratic. Moments are Hirshfeld's, and in a host that is otherwise no magnet a small one on the cell alone may be an artefact. atoms_near lists those within 3.6 Å of the guest, by their x, y and z from it in Å. band is at the one k-point, and gives each image's distance of the guest from its start in Å, and its energy in eV. Of the other bands, an unfinished one was usually stopped as too high, so its top is no saddle, and one to no well ends under 0.05 eV below its top. band's_warnings are the program's own codes. estimated_change_at_a_relaxed_volume_eV comes from the pressures and the bulk modulus, and isn't included in any value.", "lab_check": "This missed its check. In 14 cases in glasses of metals alone, changes between guests in the main method's mean activation over the host's own atom were set against those in measured activation energies of diffusion (Hahn et al., 1987; Dörner and Mehrer, 1991; Sharma et al., 1994; Faupel et al., 2003). They were off by a mean of 0.28 eV, or 99% of their measured size, and 3 of the 6 over 0.3 eV had the right sign. No barrier, binding, substitution energy or vacancy's energy was checked by itself.", "known_errors": "Sites differ, and one guest's barriers in one host scatter by a median 60% of their mean. A missed path leaves a barrier too high. Twice as many bowed paths from another seed moved 48 barriers by a mean of 0.000 eV (0.0% of their mean size). Going from the one k-point to the mesh moved 1309 barriers of voids and vacancies by a mean of 0.05 eV (5% of their mean size), and a 3×3×3 mesh then moved 16 voids' barriers by a mean of 0.02 eV (1% of their mean size). VASP's r²SCAN, on the same structures, differed from 23 barriers by a mean of 0.005 eV (0.5% of their mean size). The test of a top's order left 13 voids' barriers unchanged, 12 of them in metallic glasses. Three more, in trial cells of nitrides, gave no comparison, as the repeat found a lower start. No larger cell was tried.", "the_host": {"cells": "3 periodic cells with no surface, chosen from four or five for a low energy and no strong Bragg peak, though so small a cell can be partly ordered or demixed. Learned potentials quenched them from the melt (NEP89, under 1 GPa, at about 1 and 6 K/ps). The learned PET-MAD-S 1.6 annealed each briefly and kept whichever of 530 or more local disturbances, swaps of unlike atoms among them, lowered it, and r²SCAN relaxed it to about zero stress. Such a glass can still settle further, and a deposited film can be more porous, less pure or crystalline.", "atoms_in_a_cell": {"Cu": 50, "Zr": 50}, "in_r²SCAN_without_spin": {"density_g_cm3": 7.39, "one_cell's_rough_bulk_modulus_GPa": 120, "states_at_the_Fermi_level_per_eV_and_atom": 0.82}}, "over_the_hops": {"on_Cu_sites": {"substitution_energy_eV": {"count": 3, "mean": {"r²SCAN": -0.28, "PBEsol": -0.21, "RPBE": -0.15}, "r²SCAN's_range": [-0.72, -0.03], "r²SCAN's_standard_error": 0.22, "methods'_agreement_beyond_0.05_eV": {"on_each_member's_sign": {"agree": 1, "disagree": 1, "too_close_to_tell": 1}, "on_each_pair's_order": {"agree": 2, "disagree": 0, "too_close_to_tell": 1}}}, "binding_to_the_vacancy_eV": null, "barrier_eV": {"count": 2, "mean": {"r²SCAN": 1.16, "PBEsol": 1.35, "RPBE": 1.15}, "r²SCAN's_range": [0.56, 1.75], "r²SCAN's_standard_error": 0.6, "methods'_agreement_beyond_0.05_eV": {"on_each_member's_sign": {"agree": 2, "disagree": 0}, "on_each_pair's_order": {"agree": 1, "disagree": 0}}}, "activation_over_the_host's_own_atom_eV": null}, "on_Zr_sites": {"substitution_energy_eV": {"count": 1, "mean": {"r²SCAN": 1.0, "PBEsol": 0.99, "RPBE": 0.99}, "methods'_agreement_beyond_0.05_eV": {"on_each_member's_sign": {"agree": 1, "disagree": 0}}}, "binding_to_the_vacancy_eV": null, "barrier_eV": null, "activation_over_the_host's_own_atom_eV": null}}, "hops": [{"hop": 1, "cell": 1, "between_sites_of": "Cu", "no_barrier": "Beside this guest, a host atom (Cu) moved into the vacancy, so the guest doesn't make this hop.", "no_binding": "The vacancy didn't stay open beside this guest.", "substitution_energy_eV": {"r²SCAN": -0.03, "PBEsol": -0.06, "RPBE": 0.05}, "barrier_of_the_host's_own_atom_eV": {"r²SCAN": 0.57, "PBEsol": 0.59, "RPBE": 0.5}, "vacancy's_formation_energy_with_no_guest_eV": {"r²SCAN": 0.63, "PBEsol": 0.57, "RPBE": 0.49}, "in_r²SCAN": {"with_no_vacancy": {"distance_from_the_site_Å": 0.3, "neighbours": {"Cu": {"count": 2, "shortest_Å": 2.21, "mean_Å": 2.28}, "Zr": {"count": 6, "shortest_Å": 2.5, "mean_Å": 2.59}}, "charge_e": -1.48, "volume_Å³": 14.4, "moment_μB": 0.0}, "at_the_start": {"neighbours": {"Cu": {"count": 2, "shortest_Å": 2.14, "mean_Å": 2.36}, "Zr": {"count": 6, "shortest_Å": 2.43, "mean_Å": 2.55}}, "charge_e": null, "moment_μB": 0.0, "atoms_near": "Cu -0.01 -0.62 -2.05; Zr -0.71 1.65 1.64; Zr 1.82 -1.67 -0.31; Zr 1.41 1.80 -1.03; Zr -1.75 -1.84 0.22; Cu 2.11 0.56 1.39; Zr -1.93 1.11 -1.40; Zr 0.18 -1.24 2.40; Cu -3.11 0.23 1.10"}}}, {"hop": 2, "cell": 1, "between_sites_of": "Zr", "no_barrier": "A run didn't converge.", "left_the_site": "With no vacancy beside it, the guest slid 1.2 Å off the site.", "no_binding": "A run for it didn't converge.", "substitution_energy_eV": {"r²SCAN": 1.0, "PBEsol": 0.99, "RPBE": 0.99}, "barrier_of_the_host's_own_atom_eV": {"r²SCAN": 0.26, "PBEsol": 0.25, "RPBE": 0.29}, "vacancy's_formation_energy_with_no_guest_eV": {"r²SCAN": 2.32, "PBEsol": 2.31, "RPBE": 2.01}, "in_r²SCAN": {"with_no_vacancy": {"distance_from_the_site_Å": 1.2, "neighbours": {"Cu": {"count": 4, "shortest_Å": 2.06, "mean_Å": 2.23}, "Zr": {"count": 4, "shortest_Å": 2.37, "mean_Å": 2.54}}, "charge_e": -1.22, "volume_Å³": 12.9, "moment_μB": 0.0}}}, {"hop": 3, "cell": 2, "between_sites_of": "Cu", "no_binding": "Beside the vacancy the guest led to an arrangement that is lower for the host's own atom too, and that gain would count as binding.", "barrier_eV": {"r²SCAN": 1.75, "PBEsol": 2.2}, "end_over_start_eV": {"r²SCAN": 0.03, "PBEsol": 0.26, "RPBE": 0.17}, "substitution_energy_eV": {"r²SCAN": -0.09, "PBEsol": -0.02, "RPBE": -0.02}, "barrier_of_the_host's_own_atom_eV": {"PBEsol": 1.83}, "vacancy's_formation_energy_with_no_guest_eV": {"PBEsol": 1.41, "RPBE": 1.33}, "log10_of_the_hop's_rate_per_s": {"100 °C": {"r²SCAN": -10.8, "PBEsol": -16.8, "RPBE": -12.2, "spread": 6.0}, "400 °C": {"r²SCAN": 0.0, "PBEsol": -3.3, "RPBE": -0.8, "spread": 3.3}}, "in_r²SCAN": {"with_no_vacancy": {"distance_from_the_site_Å": 0.7, "neighbours": {"Cu": {"count": 1, "shortest_Å": 2.6, "mean_Å": 2.6}, "Zr": {"count": 6, "shortest_Å": 2.44, "mean_Å": 2.48}}, "charge_e": null, "moment_μB": 0.0, "cell's_moment_μB": 1.7}, "at_the_start": {"neighbours": {"Zr": {"count": 9, "shortest_Å": 2.62, "mean_Å": 2.71}}, "charge_e": -1.9, "volume_Å³": 17.2, "moment_μB": 0.0, "cell's_moment_μB": 1.6}, "at_the_top": {"neighbours": {"Zr": {"count": 4, "shortest_Å": 2.34, "mean_Å": 2.37}}, "charge_e": null, "moment_μB": 0.0, "cell's_moment_μB": 3.9, "atoms_near": "Zr 1.18 -0.17 -2.01; Zr -1.45 1.82 0.31; Zr 0.14 -0.33 2.35; Zr 0.26 -2.39 -0.03; Zr -1.70 -0.10 -2.56; Zr 3.34 -0.70 -0.13"}, "moving_most_across_the_top": "the guest", "at_the_end": {"neighbours": {"Cu": {"count": 1, "shortest_Å": 2.22, "mean_Å": 2.22}, "Zr": {"count": 7, "shortest_Å": 2.42, "mean_Å": 2.61}}, "charge_e": -1.8, "volume_Å³": 15.9, "moment_μB": 0.0, "cell's_moment_μB": 0.8}, "jump_Å": 3.2, "neighbours_left_behind": 5, "other_atoms_that_moved_over_1_Å": ["Zr 1.3", "Cu 1.3", "Zr 1.3", "Zr 1.0"], "band": [[0.0, 0.0], [0.1, 0.01], [0.3, 0.11], [0.4, 0.42], [0.4, 0.46], [1.7, 1.72], [3.0, 0.48], [3.0, 0.26], [3.0, 0.48], [3.1, 0.28], [3.2, -0.01]], "band's_warnings": ["neb_end_point"], "other_bands'_tops_eV": ["1.72"], "moved_with_spin": false, "rise_in_the_cell's_pressure_from_start_to_top_GPa": 1.23, "estimated_change_at_a_relaxed_volume_eV": {"barrier": 0.07}}}, {"hop": 4, "cell": 3, "between_sites_of": "Cu", "no_binding": "Beside the vacancy the guest led to an arrangement that is lower for the host's own atom too, and that gain would count as binding.", "doubts": ["Some of these results are doubtful; see the notes after them."], "barrier_eV": {"r²SCAN": 0.56, "PBEsol": 0.51, "RPBE": 0.44}, "end_over_start_eV": {"r²SCAN": 0.0, "PBEsol": 0.04, "RPBE": 0.0}, "substitution_energy_eV": {"r²SCAN": -0.72, "PBEsol": -0.55, "RPBE": -0.48}, "barrier_of_the_host's_own_atom_eV": {"r²SCAN": 0.12, "PBEsol": 0.07, "RPBE": 0.08}, "log10_of_the_hop's_rate_per_s": {"100 °C": {"r²SCAN": 5.3, "PBEsol": 6.0, "RPBE": 6.9, "spread": 1.6}, "400 °C": {"r²SCAN": 8.9, "PBEsol": 9.3, "RPBE": 9.8, "spread": 0.9}}, "in_r²SCAN": {"with_no_vacancy": {"distance_from_the_site_Å": 0.1, "neighbours": {"Cu": {"count": 3, "shortest_Å": 2.34, "mean_Å": 2.39}, "Zr": {"count": 6, "shortest_Å": 2.5, "mean_Å": 2.59}}, "charge_e": -1.59, "volume_Å³": 14.7, "moment_μB": 0.0}, "at_the_start": {"neighbours": {"Cu": {"count": 1, "shortest_Å": 2.55, "mean_Å": 2.55}, "Zr": {"count": 6, "shortest_Å": 2.45, "mean_Å": 2.54}}, "charge_e": -1.9, "volume_Å³": 17.3, "moment_μB": 0.0}, "at_the_top": {"neighbours": {"Zr": {"count": 6, "shortest_Å": 2.32, "mean_Å": 2.5}}, "charge_e": -1.94, "volume_Å³": 17.4, "moment_μB": 0.0, "cell's_moment_μB": 0.0}, "moving_most_across_the_top": "the guest", "at_the_end": {"neighbours": {"Cu": {"count": 1, "shortest_Å": 2.08, "mean_Å": 2.08}, "Zr": {"count": 6, "shortest_Å": 2.4, "mean_Å": 2.56}}, "charge_e": null, "moment_μB": 0.0}, "jump_Å": 2.42, "neighbours_left_behind": 3, "other_atoms_that_moved_over_1_Å": [], "band": [[0.0, 0.0], [0.3, 0.18], [0.6, 0.07], [0.6, 0.51], [2.0, 0.24], [2.4, 0.09], [2.4, 0.0]], "band's_warnings": ["neb_end_point"], "moved_with_spin": false, "rise_in_the_cell's_pressure_from_start_to_top_GPa": 0.02, "estimated_change_at_a_relaxed_volume_eV": {"barrier": 0.0}}, "notes_on_the_results": {"doubts": ["At the start, a host atom lies over 1 Å from its place in the hop of the host's own atom.", "At the end, the guest lies over 1 Å from its place in the hop of the host's own atom."]}}], "run_times": ["r²SCAN relaxations and elastic bands in our DFT code, for a hop into a vacancy, 5 runs (99 atoms): 26 to 98 s each on one H100.", "searches for lower electronic states, and single points in r²SCAN, PBEsol and RPBE, in our DFT code, 6 runs (99 to 100 atoms): 63 to 304 s each on one H200.", "a search for paths on the learned potential PET-MAD-S 1.6, 4 runs (99 atoms): 511 to 820 s each on 4 vCPUs (AMD EPYC).", "searches for lower electronic states, and single points in r²SCAN, PBEsol and RPBE, in our DFT code, 8 runs (99 to 100 atoms): 48 to 217 s each on one H100.", "r²SCAN relaxations in our DFT code, of a guest on the host's site, 4 runs (100 atoms): 282 to 388 s each on 8 vCPUs (AMD EPYC 9755).", "r²SCAN relaxations and elastic bands in our DFT code, for a hop into a vacancy, 2 runs (99 atoms): 30 to 34 s each on one H200.", "r²SCAN relaxation of an element's crystal in our DFT code, 3 runs (1 to 12 atoms): 8 to 12 s each on 8 vCPUs (AMD EPYC).", "PBEsol relaxation of an element's crystal in our DFT code, 3 runs (1 to 12 atoms): 7 to 8 s each on 8 vCPUs (AMD EPYC).", "RPBE relaxation of an element's crystal in our DFT code, 3 runs (1 to 12 atoms): 7 to 9 s each on 8 vCPUs (AMD EPYC)."]}